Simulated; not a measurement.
{"formula": "YMn3B2", "space_group": "P6/mmm", "property": "electric field gradients and quadrupole couplings", "method": {"name": "r²SCAN", "program": "dft", "known_error": "In our tests on 74 crystals, none a known magnet or with a U, 83 quadrupole couplings lay typically 10% from the measured ones, but small ones can be far off, and in four salts with nearly degenerate d orbitals Fe's Mössbauer splittings were mostly 1.6 to 3 times too large."}, "notes": ["The gradients are for atoms at rest. Vzz is the tensor's principal value of largest size. A coupling is the size of eQVzz/h, for the isotope's tabulated quadrupole moment Q (Stone, IAEA, INDC(NDS)-0833, 2021).", "The gradients are those of the magnetic state, whose order, uneven filling of the orbitals or slight distortion can give a site a gradient or an asymmetry that the structure's symmetry forbids. Where it makes a site's atoms differ, the largest is given. An NQR line leaves out the hyperfine field of that order, which would split it.", "The remaining notes are on the crystal's structure and ground state.", "r²SCAN can give a metal moments that are too large, or that the real one lacks, and can choose the wrong order."], "caution": "Some of these results are doubtful; see the notes after them.", "values": {"sites": {"Y": {"Vzz_1e21_V_per_m2": 4.84, "asymmetry": 0.0}, "Mn": {"Vzz_1e21_V_per_m2": -5.52, "asymmetry": 0.26, "isotope": "55Mn", "quadrupole_coupling_size_MHz": 44.0, "highest_NQR_line_MHz": 13.0}, "B": {"Vzz_1e21_V_per_m2": -0.48, "asymmetry": 0.0, "Vzz_axis": "along c", "isotope": "11B", "quadrupole_coupling_size_MHz": 0.475, "highest_NQR_line_MHz": 0.237}}}, "structure": {"cell": {"a": 5.229, "c": 3.113}, "sites": [["Y", "1a", 0, 0, 0], ["Mn", "3g", 0.5, 0, 0.5], ["B", "2c", "1/3", "2/3", 0]], "relaxed_in": "r²SCAN", "starting_structure": "a calculated one from the Alexandria database"}, "ground_state": {"method": "r²SCAN", "program": "dft", "energy_above_hull_meV_per_atom": 59, "magnetic_order": "ferromagnetic"}, "notes_on_the_results": {"notes": ["By Löwdin's projections, B's p orbital along the axis of Vzz holds 0.98 electrons, and the two across it 0.94 each on average. These counts move charge from anions to cations, so they compare only between sites with like neighbours, and to about 0.03 electron. In our tests an imbalance of under 0.2 electron followed the gradient poorly.", "At Y and Mn, a coarser mesh of k-points may change the gradient by up to a quarter, or by 0.04 × 10²¹ V/m² where it is small."]}, "run_times": {"this_property": ["r²SCAN single point with electric field gradients (6 atoms, 6,656 k-points, spin-polarised): 32 s on 16 vCPUs (AMD EPYC).", "r²SCAN single point with electric field gradients (6 atoms, 2,880 k-points, spin-polarised): 56 s on 4 vCPUs (AMD EPYC).", "r²SCAN single point (6 atoms, 1,600 k-points, spin-polarised): 42 s on 4 vCPUs (AMD EPYC).", "Together these used 15 vCPU-minutes."]}}